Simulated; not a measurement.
{"formula": "TiO2", "space_group": "P4_2/mnm", "property": "the gap in a hybrid that is tuned to an exact condition in this crystal", "method": {"name": "an optimally tuned hybrid, starting from the crystal as relaxed in r²SCAN", "program": "Our DFT code; Quantum ESPRESSO 7.5 and the patched development version 8.0dev_s227 for the tuning; Wannier90 4.0.3", "run_in": "an optimally tuned hybrid", "in_general": "It is a PBE-based variant of Wing et al.'s hybrid (arXiv:2012.03278). Exact exchange has a share 1/ε∞ at long range. At short range it is tuned until removing an electron from a valence Wannier function costs its level's depth. Elements beyond Ni bring spin–orbit coupling. On 16 simple solids' measured cells, ours missed measured gaps by 0.13 eV on average, 0.4 at worst, allowing for omitted zero-point motion. Quantum ESPRESSO gives the energies, Wannier90 the function, pydefect the images' term and our DFT code the bands. Our own scripts find the share and the function's level and spread, and take spin–orbit coupling and off-mesh edges from a simpler hybrid.", "caveats": ["With r²SCAN's permittivity in place of a hybrid's, this version's gaps lay 0.1 eV under the published method's on average in 16 solids, and 0.3 eV under at most."]}, "notes": ["The crystal as relaxed in r²SCAN was calculated, with no atom moved, in a hybrid based on PBE whose share of exact exchange changes smoothly with the distance between electrons, from one value to another, and is half-way at 1.3 Å. That distance, set by a range parameter of 0.2 per bohr, is held fixed. Quantum ESPRESSO and Wannier90 tuned the share, and our DFT code gave the bands.", "The share at short range was tuned on a Wannier function of the topmost isolated valence bands (6 per formula unit), the one whose mean level was highest in a first trial. Its centre is at O, and its spread is 1.15 Å²."], "structure": {"cell": {"a": 4.597, "c": 2.953}, "sites": [["Ti", "2a", 0, 0, 0], ["O", "4f", 0.3046, 0.3046, 0]], "relaxed_in": "r²SCAN", "starting_structure": "a measured one from the Crystallography Open Database"}, "values": {"band_gap_by_the_optimally_tuned_hybrid_in_eV": 3.39, "excess_of_the_least_direct_gap_over_the_band_gap_by_the_optimally_tuned_hybrid_in_eV": 0, "tuned_share_of_exact_exchange_at_short_range_in_%": 19.9, "spread_of_the_Wannier_function_that_it's_tuned_on_in_Å²": 1.15}, "notes_on_the_results": {"notes": ["At long range the share is 14.3%, the inverse of the electronic permittivity, which by perturbation theory in r²SCAN is 7.00, the mean of the principal values 6.58, 6.58 and 7.82.", "In exact theory, taking an electron out of the highest filled level costs just that level's depth. A solid's bands are too spread out to show whether a hybrid obeys this, so it is asked of the function. In a cell of 48 atoms, with 0.38 eV added for the hole's periodic images, taking the electron out cost 0.03 eV more than the depth at a share of 19%, and 0.24 eV less than the depth at a share of 26%. A straight line through those gives the tuned share, 19.9%. An error of a tenth in the images' term would move that by 1.0 points.", "Band gap in the tuned hybrid, without spin–orbit coupling: 3.39 eV, direct, at Γ."]}, "run_times": {"this_calculation": ["Our DFT code, r²SCAN DFPT permittivity and Born charges with their ground state (6 atoms, 216 k-points, 288-point k-mesh for the field's response in a reduced basis): 90 s on 4 vCPUs (Intel Xeon).", "pydefect, image-charge correction: 2 s on 4 vCPUs (AMD EPYC).", "Our DFT code, PBE-based global hybrid single point with band energies (6 atoms, 200 k-points, bands at 3 k-points): 26 s on 16 vCPUs (AMD EPYC).", "Our DFT code, range-separated hybrid single point (6 atoms, 200 k-points): 6 s on 16 vCPUs (AMD EPYC)."]}}